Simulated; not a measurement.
{"formula": "Cu2TeS3", "space_group": "Cc", "property": "band gap under pressure", "method": {"name": "r²SCAN, from cells of slightly less and more volume with the shape and atoms relaxed, at 0 K", "program": "dft", "known_error": "In our tests of r²SCAN on nine mostly stiff crystals without moments, the gap's dE/d ln V was on average 1.0 eV from the measured one and its dE/dP 7 meV per GPa, though a soft crystal's error per GPa can be many times that."}, "notes": ["The slopes leave out spin–orbit coupling, which can change them.", "The remaining notes are on the crystal's structure and ground state.", "r²SCAN puts Cu's and Ag's filled d levels too high, so such a compound's gap is typically 0.6 to 1.1 eV too narrow, and can close."], "caution": "Some of these results are doubtful; see the notes after them.", "values": {"gap_slope_with_pressure_meV_per_GPa": 2.4, "gap_slope_with_log_volume_eV": -0.13, "least_direct_gap_slope_with_log_volume_eV": null, "hydrostatic_bulk_modulus_GPa": 54.0}, "structure": {"cell": {"a": 6.412, "b": 10.98, "c": 7.232, "beta": 108.11}, "sites": [["Cu", "4a", 0, 0.0588, 0], ["Cu", "4a", 0.0409, 0.2603, 0.5118], ["Te", "4a", 0.0145, 0.3691, 0.975], ["S", "4a", 0.3651, 0.058, 0.04], ["S", "4a", 0.4012, 0.3977, 0.1589], ["S", "4a", 0.4087, 0.281, 0.6783]], "relaxed_in": "r²SCAN", "starting_structure": "a calculated one from the Alexandria database"}, "ground_state": {"method": "r²SCAN", "program": "dft", "energy_above_hull_meV_per_atom": 57, "band_gap_eV": 0.85, "band_gap_with_spin_orbit_eV": 0.78, "magnetic_order": "none"}, "notes_on_the_results": {"notes": ["With 2% less and more volume (steps of 0.02 in ln V), and the shape and atoms relaxed, the pressure changes by +1.14 and −1.02 GPa, which is a bulk modulus of 54.0 GPa. Each 1% of volume changes a by 0.27%, b by 0.28% and c by 0.34%, and the angles too.", "The r²SCAN gap changes by +3 meV when squeezed and by −2 meV when stretched, so dE/d ln V is −0.13 eV and dE/dP is 2.4 meV per GPa.", "The least direct gap changes by −50 meV when squeezed and by +35 meV when stretched. Those make no single slope. The squeezed side alone gives a dE/d ln V of 2.52 eV and the stretched side 1.73, and neither counts as a result.", "A slope of under 1 eV in the volume is within the method's error, so even its sign is unsure."]}, "run_times": {"this_property": ["r²SCAN relaxation in a fixed cell, 7 runs (12 atoms, 180 k-points): from 23 s (4 steps) to 48 s (6 steps) on 16 vCPUs (AMD EPYC), summing to 3.7 min.", "r²SCAN single point with band energies, 3 runs (12 atoms, 100 k-points): from 13 s (bands at 61 k-points) to 15 s (bands at 54 k-points) on 16 vCPUs (AMD EPYC), summing to 42 s.", "Together these used 71 vCPU-minutes."]}}